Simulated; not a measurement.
{"formula": "Sc3Zr3PdTe2", "space_group": "P-62m", "property": "plasma frequency and Fermi velocity", "method": {"name": "r²SCAN", "program": "The DFT code and BoltzTraP2 26.3.1", "known_error": "In our tests on 28 metals, its plasma frequencies missed the measured ones by 13% in the median and were mostly too high, most of all in the magnets Fe and FeSn, at 1.7 and 2.6 times the measured."}, "notes": ["BoltzTraP2 interpolated the bands from 120 irreducible k-points. The sums over the Fermi surface are at 300 K, without spin–orbit coupling. The plasma frequency is Drude's, unscreened. All electrons are taken to have one mean free path λ, which isn't calculated. Correlations that make electrons heavier are left out."], "caution": "Some of these results are doubtful; see the notes after them.", "structure": {"cell": {"a": 7.839, "c": 3.661}, "sites": [["Sc", "3f", 0.2474, 0, 0], ["Zr", "3g", 0.593, 0, 0.5], ["Pd", "1b", 0, 0, 0.5], ["Te", "2c", "1/3", "2/3", 0]], "relaxed_in": "r²SCAN", "starting_structure": "a calculated one from the Open Quantum Materials Database"}, "values": {"plasma_frequency_eV": 2.88, "rms_fermi_velocity_1e5_m_per_s": 2.66, "resistivity_times_mean_free_path_1e-16_ohm_m2": 18.5, "lowest_plasma_frequency_eV": 1.14, "highest_plasma_frequency_eV": 4.73, "resistivity_times_mean_free_path_along_best_axis_1e-16_ohm_m2": 7.23, "resistivity_times_mean_free_path_along_worst_axis_1e-16_ohm_m2": 83.1}, "ground_state": {"method": "r²SCAN", "program": "dft", "energy_above_hull_meV_per_atom": 60, "magnetic_order": "none"}, "notes_on_the_results": {"notes": ["The plasma frequency is 1.14 eV in the ab plane and 4.73 along c, with a root mean square of 2.88. On their own k-mesh, these sums have 0.97 states per eV and atom at the Fermi level.", "The resistivity times λ is 83.1 × 10⁻¹⁶ Ω m² in the ab plane and 7.23 along c, with a harmonic mean of 18.5.", "Its free electrons move almost only along one direction. Such a metal often opens a gap by a Peierls distortion, which needs a larger cell or less symmetry than the relaxation allows."]}, "run_times": {"this_property": ["r²SCAN single point with band energies (9 atoms, 275 k-points, bands at 49 k-points): 35 s on 4 vCPUs (Intel Xeon).", "r²SCAN single point with band energies, 2 runs (9 atoms, 275 k-points): 16 s (bands at 120 k-points) and 23 s (bands at 320 k-points) on 16 vCPUs (Intel Xeon).", "BoltzTraP2, band interpolation and Boltzmann transport, 2 runs (9 atoms, 8 bands): 4 s (49 irreducible k-points) and 6 s (120 irreducible k-points) on 4 vCPUs (AMD EPYC).", "Together these used 13 vCPU-minutes."]}}